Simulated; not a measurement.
{"formula": "MgCdTe2", "space_group": "P-4m2", "property": "self-trapping of a carrier as a small polaron", "of": {"carrier": "hole"}, "method": {"name": "r²SCAN+rVV10 supercell at one k-point, searched from several distortions in PBEsol, with the carrier's self-interaction avoided by taking its energy from an orbital of the distorted, neutral cell and its forces from a run with a twentieth of it, and corrected for the cell's size", "program": "VASP 6.6.1, with our DFT code for the permittivities, and pydefect 0.10.1 for the correction", "known_error": "In 34 cases in oxides and halides, of which only three were free holes, it agreed with measurement on whether a carrier traps itself."}, "notes": ["A starting distortion around a single atom was calculated for Te, and for no other element.", "The values leave out spin–orbit coupling.", "The remaining notes are on the crystal's structure and ground state.", "The gap in r²SCAN+rVV10 is typically 20 to 30% too narrow, by our tests.", "With spin–orbit coupling a gap in r²SCAN+rVV10 is usually too narrow, so it needn't be nearer the real one than the gap without."], "values": {"trapping_energy_eV": 0.0}, "structure": {"cell": {"a": 4.589, "c": 6.454}, "sites": [["Mg", "1a", 0, 0, 0], ["Cd", "1c", 0.5, 0.5, 0.5], ["Te", "2g", 0, 0.5, 0.2445]], "relaxed_in": "r²SCAN+rVV10", "starting_structure": "a calculated one from the Materials Project"}, "ground_state": {"method": "r²SCAN+rVV10", "program": "our DFT code", "energy_above_hull_meV_per_atom": 3, "magnetic_order": "none"}, "notes_on_the_results": {"notes": ["The supercell has 48 atoms, and its images lie 12.1 Å apart. In that cell, at one mean-value k-point, away from Γ, VASP relaxed three starting distortions with PBEsol, and then with r²SCAN+rVV10 the lowest that stayed localised and the likeliest that didn't. In r²SCAN+rVV10, at that k-point, the undistorted cell's highest filled orbital is 87% on Te and 11% on Cd, counting only what lies within spheres about the atoms.", "No self-trapped hole was found. Held on a single Te (one with 2 Cd and 2 Mg neighbours), it costs 0.29 eV more than a free hole at the valence-band top, and is on the verge of spreading out. So the trapping energy is given as 0. A large polaron, wider than the cell, isn't ruled out."]}, "run_times": {"this_property": ["Our DFT code, r²SCAN single point, 2 runs (4 atoms): 6 s (64 k-points) and 6 s (256 k-points) on 4 vCPUs (AMD EPYC).", "Our DFT code, r²SCAN single point with band energies, 2 runs (4 atoms, 64 k-points): 6 s (bands at 3 k-points) and 9 s (bands at 66 k-points) on 4 vCPUs (AMD EPYC).", "Our DFT code, r²SCAN DFPT Γ-point phonons, permittivity and Born charges with their ground state (4 atoms, 108 k-points, further k-points of its own for the field's response): 1.9 min on 4 vCPUs (Intel Xeon Platinum 8259CL).", "pydefect, finite-size charge corrections, 4 runs: 2 to 4 s each on 4 vCPUs, summing to 12 s."]}}